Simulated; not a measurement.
{"formula": "PdCrO4", "space_group": "Cmmm", "property": "electronic permittivity and Born charges", "method": {"name": "HSE06 perturbation theory, with the ions held, on the structure from r²SCAN, in its magnetic order", "program": "dft", "known_error": "In our tests of HSE06 on 15 magnetic insulators, beside four in which it gave no value or didn't finish, the electronic permittivity was typically 6% from the measured one, and no crystal's mean error was much over 10%, except in two compounds of Eu, whose values were 20 and 51% too high."}, "notes": ["The indices and the reflectance, at normal incidence, hold well below the gap and above the vibrations, and the polarisability is by Clausius and Mossotti's relation. A single permittivity is a mean over directions, and the single index and the reflectance follow from the mean electronic permittivity. The principal indices are listed lowest first, and the birefringence is their spread.", "Tensors have x along a and y in the plane of a and b, and a Born tensor is that of the atom at its site's listed position, with a row for each direction of the field. An element's sites are numbered in the structure's order.", "The structure's stability wasn't tested in HSE06.", "The remaining notes are on the crystal's structure and ground state.", "r²SCAN can choose the wrong magnetic order, or give one to a crystal that really has none."], "caution": "Some of these results are doubtful; see the notes after them.", "structure": {"cell": {"a": 6.341, "b": 6.268, "c": 3.009}, "sites": [["Pd", "2a", 0, 0, 0], ["Cr", "2c", 0.5, 0, 0.5], ["O", "4g", 0.3127, 0, 0], ["O", "4j", 0, 0.2046, 0.5]], "relaxed_in": "r²SCAN", "starting_structure": "a calculated one, made by putting other elements into a structure from the Materials Project or the Crystallography Open Database and relaxing it with the learned potential PET-OMat"}, "values": {"electronic_permittivity": 9.95, "refractive_index": 3.15, "principal_refractive_indices": [3.047, 3.109, 3.301], "birefringence": 0.254, "reflectance_below_the_gap": 0.269, "electronic_polarisability_Å3_per_formula_unit": 10.7, "electronic_permittivity_tensor": [[9.28, 0, 0], [0, 10.9, 0], [0, 0, 9.67]], "born_charges_e": [{"site": "Pd", "mean": 3.85, "tensor": [[4.78, 0, 0], [0, 2.71, 0], [0, 0, 4.08]]}, {"site": "Cr", "mean": 6.06, "tensor": [[3.98, 0, 0], [0, 8.84, 0], [0, 0, 5.35]]}, {"site": "O1", "mean": -2.64, "tensor": [[-3.96, 0, 0], [0, -1.23, 0], [0, 0, -2.73]]}, {"site": "O2", "mean": -2.32, "tensor": [[-0.42, 0, 0], [0, -4.55, 0], [0, 0, -1.98]]}]}, "ground_state": {"method": "r²SCAN", "program": "dft", "energy_above_hull_meV_per_atom": 37, "magnetic_order": "antiferromagnetic"}, "notes_on_the_results": {"notes": ["Where the gap without exact exchange is narrow or closed, as it is here, HSE06's electronic permittivity can be far off.", "The remaining notes are on the crystal's structure and ground state.", "Another structure of this formula, one built by analogy with a form of NiCrO₄, in space group Cmcm, lies 15 meV per atom below the crystal.", "Without a U, the gap in r²SCAN of a compound with moments on an open d shell can be several times too narrow."]}, "run_times": {"this_property": ["HSE06 single point (12 atoms, 72 k-points, spin-polarised): 40 s on 16 vCPUs (Intel Xeon).", "HSE06 DFPT permittivity and Born charges with their ground state (12 atoms, 72 k-points, further k-points of its own for the field's response, spin-polarised): 13 min on 32 vCPUs (Intel Xeon).", "Together these used 6.9 vCPU-hours."]}}